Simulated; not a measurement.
{"formula": "ZnGeN2", "space_group": "Pna2_1", "property": "orbital make-up of the electronic states", "method": {"name": "r²SCAN, with Löwdin's projections of the states", "program": "our DFT code", "known_error": "In our tests on 61 crystals, our DFT code and VASP agreed within 0.05 eV on a centre and 1 point on a share nine times in ten, but another choice of orbitals often changes a share by 10 to 60% of itself, and typically moves a centre by 0.1 eV, or by 0.3 for an early metal's d and 0.7 for a metal's p."}, "notes": ["Our DFT code projects the states on free atoms' orbitals, made orthogonal by Löwdin's method, and our own script averages over energy, so counts and shares are approximate.", "A shell's centre is the mean energy of the middle 80% of its filled states, over all its element's atoms, and its marks are the means around their 10% and 90% points. Its count includes its share of the bonds, so a formally empty shell has one too.", "What a shell has below the lowest energy that is counted, as in the 2s bands of N, O and F, is left out, so its count can be short.", "In our tests against measurement (in arXiv:1505.05245 and arXiv:2007.11150), r²SCAN put the d states of Zn and Cd 1.6 to 3.2 eV too high.", "Energies are from the valence-band top, and states are counted down to −12 eV, or −17 for Zn 3d and Ge 4s. A shell may have gaps between its marks, so its centre is a mean and needn't be a level. Weight in a distant band can pull a mark far out, and the centre too.", "The shares of the highest filled and the lowest empty state are means over any states that are degenerate with them. Those within 0.3 eV can differ, since a flatter band nearby can outweigh that state.", "The remaining notes are on the crystal's structure and ground state.", "The gap in r²SCAN is typically 20 to 30% too narrow, by our tests."], "caution": "Some of these results are doubtful; see the notes after them.", "values": {"filled_shells": {"Zn 3d": {"electrons_per_atom": 10.0, "centre_eV": -5.19, "lower_mark_eV": -6.0, "upper_mark_eV": -3.3}, "Ge 4s": {"electrons_per_atom": 0.9, "centre_eV": -10.43, "lower_mark_eV": -16.6, "upper_mark_eV": -5.3}, "Ge 4p": {"electrons_per_atom": 1.2, "centre_eV": -4.52, "lower_mark_eV": -7.0, "upper_mark_eV": -1.9}, "N 2p": {"electrons_per_atom": 4.5, "centre_eV": -3.14, "lower_mark_eV": -6.9, "upper_mark_eV": -0.6}}, "shares_within_0.3_eV_of_the_valence_band_top_percent": {"N 2p": 85, "Zn 3d": 10, "Ge 4p": 1, "the rest": 4}, "shares_within_0.3_eV_of_the_conduction_band_bottom_percent": {"Ge 4s": 19, "N 2p": 7, "the rest": 73}, "shares_of_the_highest_filled_state_percent": {"N 2p": 87, "Zn 3d": 10, "the rest": 3}, "shares_of_the_lowest_empty_state_percent": {"Ge 4s": 20, "N 2p": 1, "the rest": 79}}, "structure": {"cell": {"a": 5.447, "b": 6.425, "c": 5.187}, "sites": [["Zn", "4a", 0.0837, 0.1245, 0], ["Ge", "4a", 0.0766, 0.6254, 0.0009], ["N", "4a", 0.0661, 0.61, 0.3596], ["N", "4a", 0.0979, 0.1403, 0.393]], "relaxed_in": "r²SCAN", "starting_structure": "a measured one from the Crystallography Open Database"}, "ground_state": {"method": "r²SCAN", "program": "our DFT code", "energy_above_hull_meV_per_atom": 0, "magnetic_order": "none"}, "notes_on_the_results": {"notes": ["The rest of the states lies in shells that aren't named, such as most elements' outer s, or in no orbital, as between the atoms. At the conduction-band bottom it is so large that the named shells are a poor description. Most metals' empty p shells aren't projected on, so their neighbours' counts and shares take in part of that weight."]}, "run_times": {"this_property": ["Our DFT code, r²SCAN single point with density of states (16 atoms, 100 k-points, 990-point k-mesh for the density of states): 34 s on 16 vCPUs (Intel Xeon)."]}}